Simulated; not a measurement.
{"formula": "Ta2Pd3Se8", "space_group": "Pbam", "property": "point defect", "of": {"defect": "As on Se's site", "site": ["Se", "4g", 0.0322, 0.8434, 0]}, "method": {"name": "r²SCAN supercell at one k-point, searched from several starting structures in PBEsol, corrected for its size, and set against HSE06's band edges", "program": "VASP 6.6.1, with our DFT code for the band edges and the permittivity, and pydefect 0.10.1 for the correction", "known_error": "Twenty-four acceptors' levels were 0.26 eV from measured ones on average, and mostly too deep; formation energies were 0.5 eV off for Schottky and Frenkel pairs, nearly all in halides, and a like calculation of neutral oxygen vacancies was 0.8 eV off."}, "caution": "Some of these results are doubtful; see the notes after them.", "values": {"host_band_gap_eV": 1.24, "stable_charges": [0, -1], "transition_levels": [{"charges": "0/-1", "above_valence_band_eV": 0.49, "below_conduction_band_eV": 0.75}], "formation_energy_with_fermi_level_at_valence_band_top_eV": {"+1": 1.52, "0": 1.25, "-1": 1.74}, "formation_energy_with_fermi_level_in_mid_gap_eV": 1.12, "growth_for_these_energies": {"favours_the_defect": "most", "chemical_potentials_from_elements_at_0_K_eV": {"As": -0.32, "Se": -0.61}, "in_equilibrium_with": ["solid PdAs₂ from the Materials Project", "solid Pd₇As₃ (structure by analogy)", "solid TaSe₂ from the Materials Project"]}, "unpaired_electrons": {"0": 1, "-1": 0}, "capture_of_a_carrier": {"charge_before": 0, "captures": "electron", "zero_phonon_line_eV": 0.75, "relaxation_energy_eV": 0.09, "mean_phonon_energy_meV": null, "huang_rhys_factor": null, "classical_barrier_to_nonradiative_capture_eV": null, "emission_peak_if_radiative_eV": 0.65, "emission_width_at_300_K_eV": 0.16}}, "structure": {"cell": {"a": 11.053, "b": 15.456, "c": 3.583}, "sites": [["Pd", "2a", 0, 0, 0], ["Pd", "4g", 0.1406, 0.2782, 0], ["Ta", "4h", 0.2007, 0.8769, 0.5], ["Se", "4g", 0.0322, 0.8434, 0], ["Se", "4g", 0.2223, 0.9996, 0], ["Se", "4h", 0.0679, 0.3759, 0.5], ["Se", "4h", 0.2334, 0.7134, 0.5]], "relaxed_in": "r²SCAN", "starting_structure": "a calculated one from the Materials Project"}, "ground_state": {"method": "r²SCAN", "program": "our DFT code", "energy_above_hull_meV_per_atom": 0, "magnetic_order": "none"}, "notes_on_the_results": {"notes": ["Charges from +3 to −1 were calculated, in a supercell of 78 atoms whose images lie 10.7 Å apart. There, at one mean-value k-point, away from Γ, VASP relaxed 16 defect structures with PBEsol, and then, with r²SCAN, the best at each charge that the defect held. A relaxation stops, often at its first step in the second functional, once it is predicted to gain under 4 meV more in the first or 8 meV in the second, and that gain is counted. One that runs out of steps may have up to 50 meV left. The size correction (after Kumagai and Oba) uses a static permittivity of 11.5 to 17.7 by axis. Of three sites it is on the one that is lowest at a charge of −1, by 0.04 and 0.11 eV in PBEsol. Its other charges were started only there, and on another site its levels may differ. Of the four sites that Se has, only three were calculated.", "Aligned by the mean electrostatic potential, HSE06's valence-band top lies 0.27 eV below r²SCAN's, and its conduction-band bottom 0.18 eV above r²SCAN's, whose gap is 0.79 eV with the supercell's settings. These values leave out spin–orbit coupling, which narrows the ground state's gap by 0.02 eV. Unless it is said below, a deep level stays put while those edges move, so its depth changes by that edge's shift.", "No positive state was found to be stable in the gap (though the crossing (+1/0) lies only 0.27 eV inside the valence band).", "At a charge of −1, it has 2 Pd at 2.45 to 2.60 Å and 2 Ta at 2.63 Å, where Se had 2 Pd at 2.45 to 2.68 Å and 2 Ta at 2.64 Å. At a charge of 0, with one unpaired electron and 35% of the atoms' spin on one As and one Pd, it has 2 Pd at 2.43 to 2.55 Å and 2 Ta at 2.67 Å, where Se had 2 Pd at 2.45 to 2.68 Å and 2 Ta at 2.64 Å.", "At a charge of 0 the defect can capture an electron from the conduction-band bottom, which frees 0.75 eV. The atoms then move, by 1.8 amu^½ Å in mass-weighted distance, and give 0.09 eV to phonons, so the emission peaks at 0.65 eV. They relax too little within the cell for the phonons' energy to be told from noise, but by a classical estimate the band is 0.16 eV wide at half its height at 300 K. As it came, that energy is 22 meV, for a Huang–Rhys factor of 4.3, which is only for information. The two states' parabolas cross 1.2 eV up, which is the classical barrier to capture without light. Any error in HSE06's gap passes into these energies. With so little relaxation the barrier can't be told from noise either. In our tests in GaN, this method's emission peaks were 0.15 to 0.9 eV too low.", "These further numbers aren't settled. At a charge of 0 the search for a trapped hole found one that is bound by 0.39 eV, but only 13% of it lies on its leading atom. The distortion that traps the hole costs 0.11 eV, so that its light would peak at 0.74 eV.", "At a charge of +1, where it isn't stable, the last carriers may be the band's own, which only so small a cell holds near the defect. Only the nearest neighbours are listed, so longer bonds may be left out.", "The remaining notes are on the crystal's structure and ground state.", "At its size, the gap in r²SCAN is typically 20 to 40% too narrow, by our tests, and can be under half the real one."]}, "run_times": {"this_property": ["Our DFT code, r²SCAN single point (26 atoms, 20 k-points): 28 s on 4 vCPUs (AMD EPYC).", "Our DFT code, HSE06 single point with band energies (26 atoms, 24 k-points, bands at 5 k-points): 6.0 min on 32 vCPUs (AMD EPYC).", "Our DFT code, HSE06 single point (26 atoms, 24 k-points): 4.1 min on 32 vCPUs (AMD EPYC).", "Our DFT code, r²SCAN single point with band energies (26 atoms, 32 k-points, bands at 4 k-points): 44 s on 4 vCPUs (AMD EPYC).", "Our DFT code, r²SCAN DFPT Γ-point phonons, permittivity and Born charges with their ground state (26 atoms, 40 k-points, 144-point k-mesh for the density and further k-points of its own for the field's response): 18 s on one H100 GPU.", "pydefect, finite-size charge corrections, 26 runs: 2 to 3 s each on 4 vCPUs, summing to 61 s.", "Its runs, timed or not, include those on the perfect crystal, and any on an element, but not those behind its hull of competing phases."]}}